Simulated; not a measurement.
{"formula": "Na3PaZr2Se6", "space_group": "P-1", "property": "electric field gradients and quadrupole couplings", "method": {"name": "r²SCAN", "program": "dft", "known_error": "In our tests on 74 crystals, none a known magnet or with a U, 83 quadrupole couplings lay typically 10% from the measured ones, but small ones can be far off, and in four salts with nearly degenerate d orbitals Fe's Mössbauer splittings were mostly 1.6 to 3 times too large."}, "notes": ["The gradients are for atoms at rest. Vzz is the tensor's principal value of largest size. A coupling is the size of eQVzz/h, for the isotope's tabulated quadrupole moment Q (Stone, IAEA, INDC(NDS)-0833, 2021). A site's number counts its element's sites in the structure's order.", "Spin–orbit coupling is left out, which can move the gradients at and beside Pa. In our tests it moved some heavy elements' by next to nothing, and Bi's in Bi₂Se₃ by over half.", "The gradients are those of the magnetic state, whose order, uneven filling of the orbitals or slight distortion can give a site a gradient or an asymmetry that the structure's symmetry forbids. Where it makes a site's atoms differ, the largest is given. An NQR line leaves out the hyperfine field of that order, which would split it.", "The remaining notes are on the crystal's structure and ground state.", "Few compounds of Pa have been made, so a missing competing phase is likelier than usual.", "A partly filled 5f shell has several states in r²SCAN, and a calculation can end in one that is up to 0.1 eV per atom above the lowest, with another gap and another ranking of the magnetic orders. In our tests, r²SCAN's volumes for metals with moments on uranium, plutonium or americium ran from 6% too small to 15% too large. An order of the 5f electrons can distort a crystal far more here than it really does: in our tests it strained a cubic one by 3.5%.", "The ground state's moments on protactinium are the spins alone, without the orbital moments that spin–orbit coupling brings. The real moments on protactinium, and their order, may be quite different, and in many such metals they vanish.", "DFT can miss strong correlation in the 5f bands of protactinium, so the real states at the Fermi level may be quite different.", "r²SCAN can give a metal moments that are too large, or that the real one lacks, and can choose the wrong order."], "caution": "Some of these results are doubtful; see the notes after them.", "structure": {"cell": {"a": 6.8, "b": 6.8, "c": 7.485, "alpha": 72.33, "beta": 81.36, "gamma": 60.08}, "sites": [["Na", "1a", 0, 0, 0], ["Na", "2i", 0.3259, 0.3421, 0.0013], ["Pa", "1g", 0, 0.5, 0.5], ["Zr", "2i", 0.3464, 0.8446, 0.5002], ["Se", "2i", 0.0025, 0.7686, 0.7272], ["Se", "2i", 0.3408, 0.0793, 0.7408], ["Se", "2i", 0.3439, 0.5792, 0.2722]], "relaxed_in": "r²SCAN", "starting_structure": "a calculated one from the Alexandria database"}, "values": {"sites": {"Na1": {"Vzz_1e21_V_per_m2": -0.34, "asymmetry": 0.34, "Vzz_axis": "at 24° to its shortest bond (to Se)", "isotope": "23Na", "quadrupole_coupling_size_MHz": 0.857, "highest_NQR_line_MHz": 0.436}, "Na2": {"Vzz_1e21_V_per_m2": -0.27, "asymmetry": 0.5, "Vzz_axis": "at 40° to its shortest bond (to Se)", "isotope": "23Na", "quadrupole_coupling_size_MHz": 0.67, "highest_NQR_line_MHz": 0.349}, "Pa": {"Vzz_1e21_V_per_m2": null}, "Zr": {"Vzz_1e21_V_per_m2": -1.86, "asymmetry": 0.31, "isotope": "91Zr", "quadrupole_coupling_size_MHz": 7.91, "highest_NQR_line_MHz": 2.33}, "Se1": {"Vzz_1e21_V_per_m2": -5.62, "asymmetry": 0.39}, "Se2": {"Vzz_1e21_V_per_m2": -3.78, "asymmetry": 0.16}, "Se3": {"Vzz_1e21_V_per_m2": -5.47, "asymmetry": 0.41}}}, "ground_state": {"method": "r²SCAN", "program": "dft", "energy_above_hull_meV_per_atom": 44, "magnetic_order": "antiferromagnetic"}, "notes_on_the_results": {"notes": ["In 10²¹ V/m², Vzz comes out as −5.95 (asymmetry 0.40) at Pa. That isn't given as a value, since the f shell may be partly filled, and this calculation can't be relied on for which of its orbitals are filled.", "At Zr, Se1, Se2 and Se3, a coarser mesh of k-points may change the gradient by up to a quarter, or by 0.04 × 10²¹ V/m² where it is small.", "The remaining notes are on the crystal's structure and ground state.", "The crystal's relaxation began in space group C2/m with 12 atoms in the primitive cell, and didn't keep that symmetry.", "Against the structure on which the magnetic orders were first compared, the lowest one's relaxation shifts atoms by up to 0.16 Å."]}, "run_times": {"this_property": ["r²SCAN single point with electric field gradients, 2 runs (24 atoms, spin-polarised): 5.2 min (180 k-points) and 29 min (384 k-points) on 16 vCPUs (Intel Xeon)."]}}